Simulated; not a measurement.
{"formula": "Na5At4Cl", "space_group": "I4/mmm", "property": "spin–orbit splittings at the band edges", "method": {"name": "r²SCAN with spin–orbit coupling", "program": "dft", "known_error": "In our tests on 11 semiconductors with no atom heavier than tellurium, r²SCAN's split-off energies were typically 5% under the measured ones (in Carrier and Wei, arXiv:cond-mat/0403409), while its gaps are usually too narrow, and its spin splittings have had only one test against measurement (Sakano et al., arXiv:1205.3005)."}, "notes": ["The bands, and so the gap, were made self-consistent with spin–orbit coupling, with no atom moved.", "The crystal has an inversion, which with time reversal keeps every level twofold, so no band's spins are split.", "The remaining notes are on the crystal's structure and ground state.", "Nearly all the compounds of At from which the hull is built are copies of like elements' compounds, so a missing competing phase is likelier than usual.", "Spin–orbit coupling, left out unless a result names it, is strong in At. In our r²SCAN tests it raised four astatides' formation energies by 0.2 eV per At atom, lowered KAtF₄'s by as much, and narrowed the astatides' gaps by up to 0.9 eV.", "The gap in r²SCAN+rVV10 is typically 20 to 30% too narrow, by our tests.", "With spin–orbit coupling a gap in r²SCAN+rVV10 is usually too narrow, so it needn't be nearer the real one than the gap without."], "values": {"r²SCAN_gap_without_the_coupling_eV": 3.35, "r²SCAN_gap_with_the_coupling_eV": 2.47, "valence_top_at": "Γ", "conduction_bottom_at": "Γ", "valence_spin_splitting_meV": 0, "valence_spin_splitting_coefficient_α_eV_Å": 0, "conduction_spin_splitting_meV": 0, "conduction_spin_splitting_coefficient_α_eV_Å": 0}, "structure": {"cell": {"a": 4.566, "c": 31.992}, "sites": [["Na", "2a", 0, 0, 0], ["Na", "4e", 0, 0, 0.2014], ["Na", "4e", 0, 0, 0.4133], ["At", "4e", 0, 0, 0.0971], ["At", "4e", 0, 0, 0.3039], ["Cl", "2b", 0, 0, 0.5]], "relaxed_in": "r²SCAN+rVV10", "starting_structure": "a guess, made by putting other elements into another crystal's structure, with its cell estimated from like compounds, by learned potentials and a fit to DFT's volumes"}, "ground_state": {"method": "r²SCAN+rVV10", "program": "dft", "energy_above_hull_meV_per_atom": 39, "magnetic_order": "none"}, "notes_on_the_results": {"notes": ["Without the coupling, neither edge is a threefold level that lies clear of the other bands, so no split-off energy is given."]}, "run_times": {"this_property": ["r²SCAN single point, 2 runs (10 atoms): 8 s (25 k-points) and 24 s (128 k-points) on 4 vCPUs (Intel Xeon).", "r²SCAN single point with band energies, 4 runs (10 atoms, 25 k-points): from 11 s (bands at 4 k-points) to 32 s (bands at 49 k-points) on 4 vCPUs (Intel Xeon), summing to 68 s.", "r²SCAN+SOC single point with band energies (10 atoms, 25 k-points, with a search for the band edges over many further k-points): 79 s on 16 vCPUs (AMD EPYC).", "Together these used 28 vCPU-minutes."]}}